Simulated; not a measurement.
{"material": "amorphous AlGaO₃ on monolayer WS₂", "family": "amorphous insulators on monolayer channels", "design": {"channel": "WS2", "host": "Al", "guest": "Ga", "share": 0.5, "nitrogen": 0}, "what": "one periodic stack of amorphous AlGaO₃ and monolayer WS₂, with two interfaces", "formula": "Al27Ga27W12H8O85S24", "method": "A stack is periodic, with one perfect trigonal prismatic sheet of 12 formula units between the two faces of a film of the insulator. The film was melted and quenched alone by the learned potential PET-MAD, with every mass set to 25 u, and four hydrogens on each face, which extra anions balance (two H₂O in an oxide). Restraints kept it within 21 Å, the anions apart, and each hydrogen on an anion near its face. That potential, with D3's dispersion, laid the sheet on the film and set the stack's height. Then r²SCAN+rVV10 relaxed its atoms for up to about eight steps at Γ, and r²SCAN at one other k-point lined up the sheet and the film's middle by the potentials at their atoms. The insulator's edges are medians over 6 cells of the glass alone, which PET-MAD quenched and r²SCAN relaxed. They are from PBE0 with 1/ε∞ of exact exchange, in one snapshot of PET-MAD's zero-point and 300 K vibrations. The sheet is cut from the 2H crystal, as r²SCAN+rVV10 relaxes that. Its edges are the free sheet's in HSE06, each moved as spin–orbit coupling moves r²SCAN's. The code is our DFT code, but for the crystal, the spin–orbit shifts and the glass's ε∞, which are VASP's.", "check_against_measurements": {"summary": "This method failed its check, against 20 barriers for holes by photoemission on MoS₂ and WS₂ of one or more layers. A change of insulator was 1.31 eV off (root mean square), where 0.5 was allowed and predicting no change gives 1.28. The values were 1.0 eV off, and the worst, one each of TiO₂ and ZnO, 2.5 eV. Three changes of channel on silica were 0.95 eV off, against 0.57. Six conduction edges by internal photoemission were from 0.4 eV too low to 1.4 eV too high. These figures are from before hydrogen was tethered to the anions in the melt. The channel's gap, which the barrier for electrons subtracts, is unchecked, as are the density, the permittivity and the bonds.", "properties": {}}, "caveats": ["The barriers rest on the dipoles of the film's faces, which the potential and the assumed amount of hydrogen set, and the standard errors leave that out. The potential feels no long-range field, and nothing keeps a film unpolarised. So a stack's barriers are for the film's middle, between faces whose own can differ by 2 eV. An insulator that is grown on a sheet may meet it quite differently, and its screening of the sheet's gap isn't included.", "A stack has a gap if r²SCAN gives it over 0.3 eV at its one k-point. The others are averaged in, and the mean is unsound if they are the majority.", "By our own rule, a cell is partly crystallised if its cations' strongest Bragg peak is over half a perfect crystal's. Glassy ones have 0.15 to 0.4 of it, and some lie between.", "The hybrid's gaps of these glasses can miss those of real films by about 2 eV either way. Silica's is 9.9 eV against a measured 8.9 (Afanas'ev and Stesmans, 2000).", "The quick quench leaves defects in some films, such as molecules of water, or silicon with under four anions."], "against_photoemission": "This very pair wasn't compared. In the check's Al₂O₃ on monolayer WS₂, the barrier for holes is 0.32 eV above one group's measured value. This design may miss by another amount.", "this_stack": {"electron_barrier_ev": 0.779, "hole_barrier_ev": 2.957, "r2scan_gap_at_one_k_point_ev": 2.448}, "mean_of_all_stacks": {"electron_barrier_ev": 0.627, "hole_barrier_ev": 3.11, "percent_with_a_gap": 100.0}, "partly_crystallised": false, "strongest_bragg_peak_of_the_cations": 0.261, "closest_pair_across_without_hydrogen": {"atoms": "S–O", "angstrom": 2.88}, "hydrogens_on_no_anion": 0, "oxygens_with_two_or_more_hydrogens": 1, "quench_ps": 14.7, "structure_from_learned_potential": {"lattice_angstrom": [[10.97, 0.0, 0.0], [-5.485, 9.5, 0.0], [0.0, 0.0, 27.051]], "sites_fractional": [["W", 0.1637, 0.656, 0.0647], ["S", 0.8302, 0.323, 0.0063], ["S", 0.8294, 0.3209, 0.1211], ["W", 0.3306, 0.9892, 0.0649], ["S", 0.9966, 0.656, 0.0072], ["S", 0.9972, 0.6555, 0.1226], ["W", 0.1641, 0.1563, 0.0647], ["S", 0.8308, 0.8224, 0.0072], ["S", 0.83, 0.8229, 0.1225], ["W", 0.3315, 0.4897, 0.0643], ["S", 0.9977, 0.1551, 0.0064], ["S", 0.9973, 0.1576, 0.1218], ["W", 0.4977, 0.8226, 0.0647], ["S", 0.1648, 0.4902, 0.0066], ["S", 0.1637, 0.4885, 0.1213], ["W", 0.4969, 0.3216, 0.0653], ["S", 0.1634, 0.9888, 0.0073], ["S", 0.1632, 0.9895, 0.1226], ["W", 0.6641, 0.6557, 0.0647], ["S", 0.3313, 0.3226, 0.007], ["S", 0.33, 0.3237, 0.1226], ["W", 0.8309, 0.9895, 0.0646], ["S", 0.4986, 0.6565, 0.0068], ["S", 0.4976, 0.6561, 0.1222], ["W", 0.663, 0.1548, 0.064], ["S", 0.3307, 0.8224, 0.0072], ["S", 0.3307, 0.8221, 0.1225], ["W", 0.8306, 0.489, 0.0649], ["S", 0.4962, 0.1557, 0.0069], ["S", 0.4977, 0.1553, 0.1227], ["W", 0.9969, 0.8224, 0.065], ["S", 0.6635, 0.4873, 0.0083], ["S", 0.6644, 0.4899, 0.1229], ["W", 0.9971, 0.3222, 0.0636], ["S", 0.6642, 0.9881, 0.0066], ["S", 0.6647, 0.9901, 0.122], ["Al", 0.7282, 0.9186, 0.631], ["O", 0.5898, 0.1189, 0.3125], ["O", 0.8064, 0.7586, 0.4233], ["O", 0.6247, 0.8497, 0.2274], ["O", 0.3377, 0.2394, 0.3661], ["Al", 0.5047, 0.0028, 0.7414], ["Al", 0.9428, 0.7633, 0.8088], ["Ga", 0.3318, 0.3151, 0.6395], ["Ga", 0.4107, 0.2315, 0.7554], ["Al", 0.037, 0.4098, 0.7912], ["Ga", 0.9263, 0.0903, 0.4708], ["O", 0.3636, 0.9911, 0.3512], ["O", 0.9959, 0.7642, 0.5517], ["Ga", 0.1737, 0.9455, 0.757], ["O", 0.4912, 0.2861, 0.2822], ["O", 0.9817, 0.4047, 0.2186], ["O", 0.8736, 0.8366, 0.8501], ["Al", 0.3487, 0.5762, 0.8147], ["O", 0.3818, 0.1956, 0.6134], ["O", 0.0591, 0.0976, 0.318], ["Ga", 0.74, 0.3356, 0.4081], ["O", 0.7316, 0.5223, 0.6009], ["O", 0.6477, 0.805, 0.76], ["O", 0.3756, 0.5684, 0.7451], ["O", 0.72, 0.9512, 0.474], ["Ga", 0.7936, 0.9492, 0.2559], ["O", 0.9349, 0.944, 0.5037], ["O", 0.6729, 0.1404, 0.7215], ["Ga", 0.4578, 0.7401, 0.2525], ["O", 0.3351, 0.51, 0.36], ["O", 0.4629, 0.8521, 0.7069], ["O", 0.1109, 0.3082, 0.7684], ["O", 0.6033, 0.322, 0.3657], ["O", 0.645, 0.2298, 0.6197], ["O", 0.7956, 0.4486, 0.7079], ["O", 0.9648, 0.8738, 0.7553], ["Al", 0.5098, 0.9516, 0.3465], ["O", 0.2575, 0.6167, 0.6537], ["O", 0.44, 0.8837, 0.4157], ["O", 0.6807, 0.9925, 0.3757], ["Al", 0.1452, 0.7583, 0.5211], ["O", 0.6603, 0.6327, 0.5178], ["O", 0.8419, 0.5863, 0.8083], ["Ga", 0.2575, 0.8592, 0.4023], ["Ga", 0.8659, 0.041, 0.3507], ["O", 0.1738, 0.3148, 0.2425], ["Al", 0.6146, 0.9917, 0.4361], ["O", 0.3777, 0.3325, 0.7081], ["O", 0.5593, 0.0699, 0.5325], ["Ga", 0.9826, 0.7702, 0.4199], ["Al", 0.7595, 0.1385, 0.7774], ["O", 0.3173, 0.3947, 0.8309], ["O", 0.074, 0.5405, 0.7469], ["Al", 0.9587, 0.9009, 0.5651], ["Ga", 0.7495, 0.7991, 0.4845], ["Al", 0.6069, 0.4732, 0.4822], ["Al", 0.6466, 0.2432, 0.5017], ["O", 0.2736, 0.9418, 0.5345], ["O", 0.1266, 0.8195, 0.8132], ["Ga", 0.6417, 0.6363, 0.6015], ["O", 0.0929, 0.0261, 0.6005], ["O", 0.8517, 0.3157, 0.7959], ["O", 0.3289, 0.9231, 0.6264], ["O", 0.5902, 0.0137, 0.7991], ["Al", 0.4341, 0.4354, 0.3768], ["Ga", 0.2932, 0.7917, 0.6735], ["O", 0.3132, 0.595, 0.2254], ["Ga", 0.6861, 0.7352, 0.8765], ["Al", 0.8817, 0.0037, 0.8471], ["Al", 0.566, 0.8441, 0.8168], ["O", 0.2284, 0.1307, 0.7844], ["O", 0.2574, 0.129, 0.2385], ["Ga", 0.7575, 0.4262, 0.7761], ["Al", 0.0021, 0.2597, 0.6289], ["Al", 0.1002, 0.1263, 0.2553], ["O", 0.7874, 0.8252, 0.5907], ["O", 0.1314, 0.9385, 0.3973], ["O", 0.9527, 0.009, 0.2223], ["O", 0.6873, 0.6194, 0.9213], ["Ga", 0.904, 0.5834, 0.5757], ["Ga", 0.1923, 0.7042, 0.7872], ["O", 0.5486, 0.3239, 0.5241], ["O", 0.572, 0.3157, 0.79], ["O", 0.3785, 0.7612, 0.8028], ["Ga", 0.9895, 0.5242, 0.6884], ["O", 0.7403, 0.429, 0.4636], ["O", 0.3768, 0.0531, 0.7378], ["Ga", 0.7796, 0.25, 0.3064], ["O", 0.5919, 0.94, 0.6013], ["O", 0.904, 0.6517, 0.3625], ["Al", 0.647, 0.4216, 0.3095], ["Ga", 0.1502, 0.1046, 0.3746], ["O", 0.9989, 0.2692, 0.4855], ["O", 0.6552, 0.1679, 0.444], ["Al", 0.1452, 0.4646, 0.2444], ["Al", 0.1681, 0.5789, 0.5968], ["O", 0.8825, 0.3555, 0.3674], ["O", 0.5035, 0.3516, 0.8801], ["Al", 0.1637, 0.2278, 0.8163], ["O", 0.7944, 0.8606, 0.3196], ["O", 0.0161, 0.5512, 0.5306], ["Al", 0.9753, 0.3702, 0.528], ["O", 0.4233, 0.7803, 0.3154], ["O", 0.1691, 0.5359, 0.8288], ["Ga", 0.42, 0.9073, 0.5676], ["Ga", 0.7601, 0.7056, 0.3555], ["O", 0.2728, 0.7162, 0.5534], ["O", 0.8499, 0.1177, 0.6022], ["O", 0.7945, 0.2846, 0.5407], ["Al", 0.5156, 0.7213, 0.7123], ["O", 0.0269, 0.6026, 0.6271], ["Ga", 0.9847, 0.5424, 0.3386], ["O", 0.1177, 0.7586, 0.4567], ["Ga", 0.7446, 0.2782, 0.6758], ["O", 0.5996, 0.7241, 0.656], ["Al", 0.2738, 0.6185, 0.3428], ["O", 0.0407, 0.1465, 0.8615], ["O", 0.0812, 0.3937, 0.582], ["O", 0.6043, 0.5468, 0.3322], ["Al", 0.831, 0.9193, 0.7407], ["O", 0.5168, 0.6686, 0.8435], ["O", 0.829, 0.983, 0.6841], ["O", 0.7015, 0.9167, 0.8673], ["O", 0.1221, 0.5215, 0.3023], ["O", 0.169, 0.6797, 0.3716], ["O", 0.805, 0.4328, 0.2907], ["O", 0.1772, 0.7938, 0.7227], ["O", 0.8413, 0.1248, 0.2924], ["O", 0.9345, 0.3331, 0.6718], ["O", 0.9826, 0.088, 0.4062], ["O", 0.1667, 0.3058, 0.6593], ["O", 0.5068, 0.4718, 0.4344], ["O", 0.8591, 0.0544, 0.7855], ["Al", 0.4541, 0.1717, 0.3375], ["O", 0.4791, 0.4582, 0.6051], ["Ga", 0.2473, 0.3959, 0.7197], ["Ga", 0.5641, 0.3377, 0.592], ["Al", 0.6965, 0.1232, 0.5793], ["Ga", 0.2505, 0.0175, 0.5923], ["H", 0.951, 0.3402, 0.1915], ["H", 0.2511, 0.0619, 0.2143], ["H", 0.2652, 0.347, 0.2279], ["H", 0.4135, 0.2427, 0.2574], ["H", 0.5381, 0.3328, 0.8484], ["H", 0.6233, 0.5234, 0.9106], ["H", 0.3876, 0.3915, 0.8529], ["H", 0.4716, 0.2698, 0.9007]]}, "structure_after_r2scan": {"lattice_angstrom": [[10.97, 0.0, 0.0], [-5.485, 9.5, 0.0], [0.0, 0.0, 27.051]], "sites_fractional": [["W", 0.1275, 0.642, 0.0714], ["S", 0.794, 0.3089, 0.0129], ["S", 0.7938, 0.3076, 0.129], ["W", 0.2942, 0.975, 0.0712], ["S", 0.9607, 0.6418, 0.0133], ["S", 0.961, 0.642, 0.1295], ["W", 0.1275, 0.142, 0.0715], ["S", 0.795, 0.8098, 0.0133], ["S", 0.7941, 0.8081, 0.1292], ["W", 0.295, 0.4759, 0.071], ["S", 0.9612, 0.1415, 0.013], ["S", 0.9606, 0.143, 0.1291], ["W", 0.4615, 0.8086, 0.0711], ["S", 0.128, 0.4759, 0.013], ["S", 0.1271, 0.4742, 0.1288], ["W", 0.4613, 0.3082, 0.0717], ["S", 0.1275, 0.9754, 0.0133], ["S", 0.1274, 0.9748, 0.1292], ["W", 0.6284, 0.6421, 0.0708], ["S", 0.2948, 0.3083, 0.0134], ["S", 0.2951, 0.3096, 0.1291], ["W", 0.7946, 0.9755, 0.0714], ["S", 0.4618, 0.6422, 0.0127], ["S", 0.4623, 0.6421, 0.1286], ["W", 0.6275, 0.1416, 0.0709], ["S", 0.2942, 0.8083, 0.0133], ["S", 0.2949, 0.8084, 0.1294], ["W", 0.7945, 0.4753, 0.0714], ["S", 0.4606, 0.142, 0.0132], ["S", 0.4613, 0.1412, 0.1294], ["W", 0.9608, 0.8085, 0.0713], ["S", 0.6271, 0.4735, 0.0138], ["S", 0.6281, 0.4758, 0.1296], ["W", 0.9607, 0.3084, 0.0706], ["S", 0.6281, 0.9751, 0.013], ["S", 0.6277, 0.9759, 0.1291], ["Al", 0.7375, 0.9248, 0.629], ["O", 0.6052, 0.1296, 0.306], ["O", 0.8169, 0.7603, 0.4236], ["O", 0.6273, 0.8195, 0.2278], ["O", 0.3463, 0.246, 0.3635], ["Al", 0.5179, 0.0102, 0.739], ["Al", 0.9559, 0.7702, 0.8079], ["Ga", 0.3431, 0.3219, 0.6373], ["Ga", 0.4236, 0.2389, 0.7533], ["Al", 0.0496, 0.4172, 0.7897], ["Ga", 0.932, 0.0953, 0.4685], ["O", 0.3791, 0.9999, 0.3482], ["O", 0.0061, 0.7725, 0.5503], ["Ga", 0.1863, 0.9527, 0.7559], ["O", 0.5011, 0.2951, 0.2787], ["O", 0.9507, 0.3469, 0.2367], ["O", 0.8847, 0.842, 0.8489], ["Al", 0.3616, 0.5826, 0.813], ["O", 0.3928, 0.2023, 0.611], ["O", 0.0639, 0.0995, 0.3168], ["Ga", 0.7481, 0.3324, 0.403], ["O", 0.7409, 0.5285, 0.5994], ["O", 0.6596, 0.8105, 0.7581], ["O", 0.3874, 0.5752, 0.743], ["O", 0.7261, 0.9532, 0.4713], ["Ga", 0.7953, 0.9306, 0.2563], ["O", 0.9433, 0.9516, 0.5024], ["O", 0.686, 0.1487, 0.7194], ["Ga", 0.4568, 0.7228, 0.2515], ["O", 0.3427, 0.5178, 0.3572], ["O", 0.4744, 0.8582, 0.7048], ["O", 0.123, 0.3154, 0.7664], ["O", 0.6122, 0.3257, 0.3623], ["O", 0.6566, 0.2387, 0.6181], ["O", 0.8096, 0.4579, 0.7063], ["O", 0.9772, 0.8811, 0.7544], ["Al", 0.5236, 0.9617, 0.3399], ["O", 0.2611, 0.621, 0.6528], ["O", 0.4439, 0.8852, 0.4148], ["O", 0.684, 0.9929, 0.3727], ["Al", 0.155, 0.766, 0.5193], ["O", 0.6701, 0.6365, 0.5163], ["O", 0.8579, 0.5928, 0.8071], ["Ga", 0.2688, 0.8668, 0.3994], ["Ga", 0.8697, 0.0401, 0.3488], ["O", 0.1707, 0.3005, 0.2392], ["Al", 0.6185, 0.9908, 0.433], ["O", 0.3882, 0.3385, 0.7059], ["O", 0.5686, 0.0785, 0.5313], ["Ga", 0.9948, 0.7758, 0.4178], ["Al", 0.7722, 0.1453, 0.7752], ["O", 0.33, 0.4009, 0.8289], ["O", 0.0857, 0.5482, 0.7457], ["Al", 0.9685, 0.9091, 0.5633], ["Ga", 0.7594, 0.8042, 0.4832], ["Al", 0.6189, 0.479, 0.4786], ["Al", 0.6578, 0.2493, 0.4982], ["O", 0.2831, 0.9494, 0.533], ["O", 0.1401, 0.8273, 0.812], ["Ga", 0.6504, 0.6418, 0.5986], ["O", 0.1028, 0.0347, 0.5986], ["O", 0.8641, 0.3222, 0.7941], ["O", 0.3392, 0.9309, 0.6251], ["O", 0.6031, 0.0194, 0.7964], ["Al", 0.4412, 0.4421, 0.3742], ["Ga", 0.3041, 0.799, 0.6718], ["O", 0.3042, 0.5798, 0.2265], ["Ga", 0.6972, 0.7412, 0.876], ["Al", 0.8933, 0.0093, 0.8454], ["Al", 0.5789, 0.8503, 0.815], ["O", 0.2414, 0.1381, 0.7825], ["O", 0.2624, 0.1195, 0.24], ["Ga", 0.7708, 0.4338, 0.7744], ["Al", 0.0132, 0.2673, 0.6266], ["Al", 0.1025, 0.1135, 0.2541], ["O", 0.7963, 0.8319, 0.5883], ["O", 0.1418, 0.9442, 0.3942], ["O", 0.9554, 0.9891, 0.2229], ["O", 0.6975, 0.6296, 0.9228], ["Ga", 0.9131, 0.5914, 0.5738], ["Ga", 0.2052, 0.7116, 0.786], ["O", 0.5608, 0.3311, 0.5212], ["O", 0.5848, 0.3253, 0.7877], ["O", 0.3911, 0.7672, 0.8014], ["Ga", 0.0044, 0.5328, 0.6865], ["O", 0.7473, 0.4282, 0.459], ["O", 0.3901, 0.0605, 0.7362], ["Ga", 0.8, 0.2585, 0.2954], ["O", 0.6015, 0.9473, 0.5998], ["O", 0.9101, 0.653, 0.3626], ["Al", 0.656, 0.4288, 0.3069], ["Ga", 0.1582, 0.1108, 0.3727], ["O", 0.0079, 0.2745, 0.4838], ["O", 0.6652, 0.169, 0.4414], ["Al", 0.1388, 0.4462, 0.2474], ["Al", 0.1756, 0.5859, 0.5947], ["O", 0.8898, 0.3536, 0.3613], ["O", 0.5158, 0.359, 0.879], ["Al", 0.176, 0.2348, 0.8142], ["O", 0.8017, 0.8562, 0.3209], ["O", 0.026, 0.559, 0.5292], ["Al", 0.9849, 0.3778, 0.5256], ["O", 0.4276, 0.785, 0.3114], ["O", 0.182, 0.5418, 0.8274], ["Ga", 0.43, 0.9159, 0.5657], ["Ga", 0.7643, 0.7018, 0.3571], ["O", 0.2824, 0.724, 0.5522], ["O", 0.8596, 0.1252, 0.6007], ["O", 0.8043, 0.2915, 0.5384], ["Al", 0.5278, 0.7278, 0.7105], ["O", 0.0352, 0.6101, 0.6251], ["Ga", 0.987, 0.5451, 0.3359], ["O", 0.1289, 0.7662, 0.4552], ["Ga", 0.7573, 0.288, 0.6739], ["O", 0.6085, 0.7293, 0.6536], ["Al", 0.2795, 0.626, 0.3409], ["O", 0.0524, 0.1528, 0.8591], ["O", 0.0902, 0.4011, 0.5799], ["O", 0.6079, 0.5488, 0.3311], ["Al", 0.8426, 0.9249, 0.7389], ["O", 0.5298, 0.6746, 0.8417], ["O", 0.8383, 0.9867, 0.6822], ["O", 0.7134, 0.923, 0.8655], ["O", 0.1259, 0.5241, 0.3015], ["O", 0.1751, 0.6884, 0.3685], ["O", 0.817, 0.4499, 0.2883], ["O", 0.1892, 0.8018, 0.7213], ["O", 0.8349, 0.1055, 0.2889], ["O", 0.947, 0.3413, 0.67], ["O", 0.988, 0.0904, 0.4045], ["O", 0.1775, 0.3125, 0.657], ["O", 0.5184, 0.4813, 0.4314], ["O", 0.8701, 0.0597, 0.7836], ["Al", 0.4642, 0.1788, 0.3333], ["O", 0.4873, 0.4644, 0.6021], ["Ga", 0.2584, 0.4034, 0.7173], ["Ga", 0.5743, 0.3442, 0.5889], ["Al", 0.7063, 0.1313, 0.5776], ["Ga", 0.2597, 0.0243, 0.5908], ["H", 0.9212, 0.2756, 0.2116], ["H", 0.2599, 0.0432, 0.2218], ["H", 0.2612, 0.3355, 0.2234], ["H", 0.4249, 0.2502, 0.254], ["H", 0.5522, 0.3417, 0.8477], ["H", 0.6351, 0.5326, 0.9127], ["H", 0.3999, 0.3977, 0.8511], ["H", 0.4852, 0.2768, 0.8995]]}, "definitions": "The barrier for holes is the channel's valence edge less the insulator's, and that for electrons is the insulator's conduction edge less the channel's. By our own rule, the glass's valence edge passes over one filled level for every 20 anions, which in oxides usually puts it 0.2 to 0.7 eV under the highest, and with nitrogen can put it further. Its conduction edge passes over up to as many empty levels that are spread over fewer than ten atoms.", "run_times": ["r²SCAN and HSE06 on the channel in our DFT code, 2 runs (3 to 12 atoms): 22 to 28 s each on 16 vCPUs (AMD EPYC, Intel Xeon).", "melt, quench and vibrations of the glass with PET-MAD, 6 runs (125 atoms): 2,563 to 3,198 s each on 4 vCPUs (AMD EPYC).", "r²SCAN relaxation of the glass in our DFT code, 6 runs (125 atoms): 83 to 258 s each on 16 vCPUs (AMD EPYC).", "levels of the glass in our DFT code, once with HSE06 and twice with dielectric-dependent PBE0, 6 runs (125 atoms): 264 to 330 s each on 16 vCPUs (AMD EPYC).", "melt and quench of the film with PET-MAD, 16 runs (147 atoms): 2,239 to 4,071 s each on 4 vCPUs (AMD EPYC).", "relaxation of the sheet on the film with PET-MAD and D3, 16 runs (183 atoms): 421 to 1,337 s each on 4 vCPUs (AMD EPYC).", "r²SCAN+rVV10 relaxation of the stack in our DFT code, 16 runs (183 atoms): 69 to 133 s each on 16 vCPUs (AMD EPYC, Intel Xeon)."]}